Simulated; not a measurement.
{"formula": "Rh2MnGe", "space_group": "Fm-3m", "property": "the formation energy and the cohesive energy", "method": {"name": "the RPA on formation and cohesion, starting from the crystal as relaxed in r²SCAN", "program": "VASP 6.6.1", "as_run": ["VASP calculated the energy by the RPA, with exact exchange, on r²SCAN's orbitals, for the structure that r²SCAN relaxed, and moved no atom."], "by_quantity": ["formation energy: RPA; from α-Mn", "cohesive energy: RPA"], "in_general": "Exact exchange plus correlation in the random-phase approximation (RPA), on r²SCAN's orbitals, for the relaxed crystal, its elements and most free atoms, without vibrations. It takes metals and magnets. In our tests it missed 41 measured formation enthalpies by 0.05 eV per atom on average, and r²SCAN by 0.07. Twelve light insulators' cohesive energies were 0.1 to 0.4 eV per atom below the measurements in Goldzak et al. (2022). VASP gives the exchange and correlation energies. In a second check, our DFT code repeats them for the crystal and most elements, but no free atom. Our own scripts combine and extrapolate runs with several cutoffs, k-meshes, boxes and frozen cores.", "caveats": ["In our two tests on magnetic alloys the RPA was no surer than r²SCAN: both came within 0.02 eV per atom of CoPt's measured formation enthalpy, and bound FePt about 0.1 too strongly.", "The error is judged from the changes with the k-mesh and from tests against a second program. The cohesive energy's error also has an allowance for the free atoms, which is largest, and partly a guess, for an open d shell. Both errors leave out the RPA's own error.", "The RPA's orbitals, r²SCAN's and not PBEsol's, were chosen here partly because they matched measured energies and volumes slightly better, in tests that may have included this crystal."]}, "notes": ["VASP calculated the energy by the RPA, with exact exchange, on r²SCAN's orbitals, for the structure that r²SCAN relaxed, and moved no atom.", "In our two tests on magnetic alloys the RPA was no surer than r²SCAN: both came within 0.02 eV per atom of CoPt's measured formation enthalpy, and bound FePt about 0.1 too strongly.", "Each code has its own such shift, which cancels in a formation energy as far as the atoms keep their elements' moments.", "The exact exchange has a correction for the frozen outer core of Ge, from separate runs with and without those shells in the valence.", "The error is judged from the changes with the k-mesh and from tests against a second program. The cohesive energy's error also has an allowance for the free atoms, which is largest, and partly a guess, for an open d shell. Both errors leave out the RPA's own error. The calculations went as far as 125 k-points for Rh₂MnGe, with reduced cutoffs on the finest mesh."], "structure": {"cell": {"a": 6.036}, "sites": [["Rh", "8c", 0.25, 0.25, 0.25], ["Mn", "4a", 0, 0, 0], ["Ge", "4b", 0.5, 0.5, 0.5]], "relaxed_in": "r²SCAN", "starting_structure": "a calculated one from the Materials Project"}, "values": {"formation_energy_by_the_RPA_in_eV_per_atom": "-0.56 (from α-Mn)", "cohesive_energy_by_the_RPA_in_eV_per_atom": 4.97}, "notes_on_the_results": {"notes": ["Formation energy by the RPA: −0.56 ± 0.05 eV per atom, from fcc Rh (space group Fm-3m), α-Mn (space group I-43m) and Ge (space group Fd-3m), whose energies were found beforehand. That form of Mn is over our size limit for this set-up of the RPA, so its energy is taken as that of antiferromagnetic γ-Mn (space group I4/mmm), less the 64 meV per atom by which PBE puts that above it. r²SCAN makes the moments of metallic Mn too large, so the magnetic part of its energy is the RPA's on PBEsol's orbitals, which in VASP lowers the metal's energy by 0.03 eV for each Mn atom. Solid Rh and Ge are as r²SCAN+rVV10 relaxed them, and Mn as PBE did.", "r²SCAN itself gives a formation energy of −0.586 eV per atom, from antiferromagnetic δ-Mn (space group Im-3m, lower in r²SCAN than its usual form). From the RPA's forms of the elements it would give about −0.61.", "Cohesive energy by the RPA: 4.97 ± 0.15 eV per atom, from free atoms, without zero-point motion. For comparison, it gives 5.7 ± 0.3 for fcc Rh, 2.46 for α-Mn and 3.87 for Ge, in eV per atom.", "r²SCAN itself gives a cohesive energy of 5.08 eV per atom.", "Rh₂MnGe was run with spin, in the magnetic order that it was relaxed in, and r²SCAN's orbitals give it up to 3.8 μB on an atom.", "The energy of Rh₂MnGe is lowered by an estimated 0.01 eV per atom, in step with its pure elements' when their magnetism is taken from PBEsol's orbitals, which give truer moments."], "on_the_method": {"uncertainty_of_the_calculation": {"formation energy": "0.05 eV per atom", "cohesive energy": "0.15 eV per atom"}}}, "run_times": {"this_calculation": ["Choice of k-meshes: 1 s on 4 vCPUs (Intel Xeon).", "VASP, r²SCAN ground state, 2 runs (4 atoms, spin-polarised): 58 s (3×3×3 k-mesh) and 4.1 min (18×18×18 k-mesh) on 16 vCPUs.", "VASP, RPA@r²SCAN total energy with its ground state (4 atoms, 3×3×3 k-mesh, 460 eV cutoff, all bands, 307 eV response cutoff, spin-polarised): 7.4 min on 32 vCPUs (AMD EPYC).", "VASP, EXX@r²SCAN energy with its ground state, 2 runs (4 atoms, 3×3×3 k-mesh, spin-polarised): 71 to 94 s each on 16 vCPUs.", "VASP, RPA@r²SCAN total energy at reduced cutoffs with its ground state, 2 runs (4 atoms, 380 eV cutoff, bands to 220 eV, 150 eV response cutoff, spin-polarised): 1.8 min (3×3×3 k-mesh) and 6.4 min (4×4×4 k-mesh) on 16 vCPUs.", "VASP, RPA@r²SCAN total energy at reduced cutoffs with its ground state (4 atoms, 5×5×5 k-mesh, 380 eV cutoff, bands to 220 eV, 150 eV response cutoff, spin-polarised): 10 min on 32 vCPUs (AMD EPYC).", "Together these used 14 vCPU-hours."]}}